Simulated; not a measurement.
{"formula": "Ti4GaAl", "space_group": "P4/mmm", "property": "electric field gradients and quadrupole couplings", "method": {"name": "r²SCAN", "program": "dft", "known_error": "In our tests on 74 crystals, 83 quadrupole couplings of various elements lay typically 10% from the measured ones, and within 25% four times in five, though small ones can be far off."}, "notes": ["The gradients are for atoms at rest. Vzz is the tensor's principal value of largest size. A coupling is the size of eQVzz/h, for the isotope's tabulated quadrupole moment Q (Stone, IAEA, INDC(NDS)-0833, 2021). A site's number counts its element's sites in the structure's order."], "caution": "Some of these results are doubtful; see the notes after them.", "values": {"sites": {"Ti1": {"Vzz_1e21_V_per_m2": 1.56, "asymmetry": 0.0, "isotope": "49Ti", "quadrupole_coupling_size_MHz": 9.34, "highest_NQR_line_MHz": 2.0}, "Ti2": {"Vzz_1e21_V_per_m2": 0.96, "asymmetry": 0.0, "isotope": "49Ti", "quadrupole_coupling_size_MHz": 5.73, "highest_NQR_line_MHz": 1.23}, "Ga": {"Vzz_1e21_V_per_m2": -2.81, "asymmetry": 0.0, "isotope": "69Ga", "quadrupole_coupling_size_MHz": 11.6, "highest_NQR_line_MHz": 5.81}, "Al": {"Vzz_1e21_V_per_m2": -0.78, "asymmetry": 0.0, "Vzz_axis": "along c", "isotope": "27Al", "quadrupole_coupling_size_MHz": 2.76, "highest_NQR_line_MHz": 0.829}}}, "structure": {"cell": {"a": 3.181, "c": 9.709}, "sites": [["Ti", "2g", 0, 0, 0.3306], ["Ti", "2h", 0.5, 0.5, 0.1617], ["Ga", "1a", 0, 0, 0], ["Al", "1d", 0.5, 0.5, 0.5]], "relaxed_in": "r²SCAN", "starting_structure": "a calculated one from the Open Quantum Materials Database"}, "ground_state": {"method": "r²SCAN", "program": "dft", "energy_above_hull_meV_per_atom": 62, "magnetic_order": "none"}, "notes_on_the_results": {"notes": ["By Löwdin's projections, Al's p orbital along the axis of Vzz holds 0.97 electrons, and the two across it 0.86 each on average. These counts move charge from anions to cations, so they compare only between sites with like neighbours, and to about 0.03 electron. In our tests an imbalance of under 0.2 electron followed the gradient poorly.", "At Ti1, Ti2 and Ga, a coarser mesh of k-points may change the gradient by up to a quarter, or by 0.04 × 10²¹ V/m² where it is small."]}, "run_times": {"this_property": ["r²SCAN single point with electric field gradients (6 atoms, 3,888 k-points): 8 s on 16 vCPUs (AMD EPYC).", "r²SCAN single point with electric field gradients (6 atoms, 1,960 k-points): 14 s on 4 vCPUs (Intel Xeon).", "r²SCAN single point (6 atoms, 864 k-points): 19 s on 4 vCPUs (Intel Xeon).", "Together these used 4.3 vCPU-minutes."]}}